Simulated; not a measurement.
{"formula": "Cu2MgGeTe4", "space_group": "I-42m", "property": "point defect", "of": {"defect": "Al on Ge's site"}, "method": {"name": "HSE06 supercell at one k-point, with the atoms held where r²SCAN+rVV10 left them after a search in PBEsol, and corrected for its size", "program": "VASP 6.6.1, with our DFT code for the band gap and the permittivities, and pydefect 0.10.1 for the correction", "known_error": "Only two deep acceptors' levels were checked, which were 0.06 and 0.13 eV deeper than measured."}, "notes": ["Charges from +1 to −1 were calculated, in a supercell of 48 atoms whose images lie 11.4 Å apart. There, at one mean-value k-point, away from Γ, VASP relaxed eight defect structures with PBEsol, and then, with r²SCAN+rVV10, the best at each charge that the defect held. A relaxation stops, often at its first step in the second functional, once it is predicted to gain under 4 meV more in the first or 8 meV in the second, and that gain is counted. One that runs out of steps may have up to 50 meV left. The size correction (after Kumagai and Oba) uses a static permittivity of 11.1 to 12.3 by axis, from our DFT code's perturbation theory with r²SCAN. That functional gives this crystal a direct gap of only 0.43 eV, so the permittivity is a rough one, from a coarse k-mesh that avoids the points of high symmetry.", "Only the nearest neighbours are listed, so longer bonds may be left out.", "A shallow level's depth isn't the hybrid's own, since the model takes its mass and permittivity from the study in r²SCAN.", "The remaining notes are on the crystal's structure and ground state.", "The ground state's two gaps alone don't show whether spin–orbit coupling has inverted the bands.", "r²SCAN+rVV10 puts Cu's and Ag's filled d levels too high, so such a compound's gap is typically 0.6 to 1.1 eV too narrow, and can close.", "With spin–orbit coupling a gap in r²SCAN+rVV10 is usually too narrow, unless the bands are inverted, so it needn't be nearer the real one than the gap without."], "caution": "Some of these results are doubtful; see the notes after them.", "values": {"host_band_gap_eV": 0.88, "stable_charges": [0, -1], "transition_levels": [{"charges": "0/-1", "above_valence_band_eV": 0.05, "below_conduction_band_eV": 0.83, "kind": "shallow acceptor"}]}, "structure": {"cell": {"a": 6.142, "c": 11.887}, "sites": [["Cu", "4d", 0, 0.5, 0.25], ["Mg", "2a", 0, 0, 0], ["Ge", "2b", 0, 0, 0.5], ["Te", "8i", 0.2379, 0.2379, 0.3636]], "relaxed_in": "r²SCAN+rVV10", "starting_structure": "a calculated one from the Alexandria database"}, "ground_state": {"method": "r²SCAN+rVV10", "program": "our DFT code", "energy_above_hull_meV_per_atom": 31, "magnetic_order": "none"}, "notes_on_the_results": {"notes": ["VASP then ran HSE06 on two of the defect's structures and on the perfect cell, with the atoms held. Those are the states that were stable in r²SCAN or might become so, and the hybrid hasn't tested any other charge. The valence-band top is the perfect cell's highest level, moved by r²SCAN's step from its k-point to the true top, and the gap of 0.9 eV is HSE06's by our DFT code. These values leave out spin–orbit coupling, which narrows the ground state's gap by 0.15 eV.", "As the Fermi level rises through the gap, the defect's charge goes from 0 to −1. (0/−1) is shallow: no deeper state of its hole was found, and a hydrogen-like model with a calculated band mass of 0.45 free-electron masses binds it by roughly 0.046 eV. No positive state was found to be stable in the gap.", "Counting from the valence-band top, the study from r²SCAN+rVV10's energies, in the same gap, has (0/−1) shallow, about 0.046 eV from the valence-band top by a hydrogen-like model.", "At a charge of −1, it has 4 Te at 2.61 Å, where Ge had 4 Te at 2.63 Å.", "In HSE06 some of the charge is in a band at a charge of 0, so that state is left out.", "These further numbers aren't settled. A state at a charge of 0 isn't counted, since some of the charge is in a band. If it is counted, then by HSE06's own states, at 0 and −1, (0/−1) lies 0.13 eV above the valence-band top. The energy of so spread a hole depends on the cell. At its one k-point, the perfect crystal's highest filled level lies 0.14 eV below the valence-band top, and the hole gains up to 0.10 eV by exchange with itself."]}, "run_times": {"this_property": ["Our DFT code, r²SCAN single point, 2 runs (8 atoms): 12 s (75 k-points) and 17 s (200 k-points) on 4 vCPUs (Intel Xeon 6975P-C).", "Our DFT code, r²SCAN single point with band energies, 3 runs (8 atoms): from 18 s (75 k-points, bands at 4 k-points) to 72 s (5×5×5 k-mesh, bands at 70 k-points) on 4 vCPUs, summing to 1.9 min.", "Our DFT code, HSE06 single point with band energies (8 atoms, 75 k-points, bands at 2 k-points): 58 s on 16 vCPUs (AMD EPYC).", "Our DFT code, HSE06 single point (8 atoms, 75 k-points): 30 s on 16 vCPUs (AMD EPYC).", "Our DFT code, r²SCAN DFPT permittivity and Born charges with their ground state (8 atoms, 32 k-points): 7.1 min on 4 vCPUs (Intel Xeon 6975P-C).", "Our DFT code, r²SCAN DFPT Γ-point phonons with their ground state (8 atoms, 32 k-points): 16 min on 4 vCPUs (AMD EPYC 9R45).", "pydefect, finite-size charge corrections, 8 runs: 2 to 4 s each on 4 vCPUs (AMD EPYC), summing to 20 s.", "Its runs, timed or not, include those on the perfect crystal, and the semilocal search for the defect's structures."]}}